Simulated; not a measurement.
{"formula": "TlAg2CaF8", "space_group": "P2/m", "property": "band gap", "method": {"name": "HSE06, without phonons or spin–orbit coupling", "program": "dft", "known_error": "We have no test on such magnets, and in our tests on 44 magnetic insulators of 3d metals HSE06 missed the measured gap by 0.7 eV on average."}, "notes": ["The least direct gap is taken within one spin.", "Spin–orbit coupling, which is left out, may narrow or close this gap.", "In our tests on 202 insulators with thallium, it took 0.15 eV off the gap in the median, and up to 1.0.", "HSE06's band edges were sought on its k-mesh, at points where the ground state's bands lie at or near their edges, and where its own levels pointed to a narrower gap. So a place that symmetry doesn't fix is usually taken from those bands, and is only rough.", "HSE06 with spin–orbit coupling isn't set up here for magnets.", "Coordinates of k are in the reciprocal axes of the conventional cell.", "The remaining notes are on the crystal's structure and ground state.", "Without a U, r²SCAN can turn an insulating oxide or halide with moments into a metal.", "r²SCAN can give a metal moments that are too large, or that the real one lacks, and can choose the wrong order."], "caution": "The crystal's structure or ground state is in some doubt; see the notes after the results.", "structure": {"cell": {"a": 5.511, "b": 3.977, "c": 7.523, "beta": 93.24}, "sites": [["Tl", "1a", 0, 0, 0], ["Ag", "2n", 0.4994, 0.5, 0.2533], ["Ca", "1c", 0, 0, 0.5], ["F", "2m", 0.2313, 0, 0.25], ["F", "2m", 0.2367, 0, 0.7734], ["F", "2n", 0.2357, 0.5, 0.014], ["F", "2n", 0.2442, 0.5, 0.5122]], "relaxed_in": "r²SCAN", "starting_structure": "a calculated one from the Alexandria database"}, "values": {"band_gap_eV": 0.22, "gap_type": "indirect", "valence_top_at": "near k = (0, 0.36, 0.5)", "conduction_bottom_at": "zone-boundary point k = (0.5, 0, −0.5)", "least_direct_gap_eV": 0.31, "least_direct_gap_at": "zone-boundary point k = (0, 0, 0.5)", "band_gap_with_spin_orbit_eV": null, "sizes_of_the_largest_moments_within_atomic_spheres_μB": {"Ag": 0.34}}, "ground_state": {"method": "r²SCAN", "program": "dft", "energy_above_hull_meV_per_atom": 29, "band_gap_eV": 0.0, "band_gap_with_spin_orbit_eV": 0.0, "magnetic_order": "ferromagnetic", "kind_of_order_is_decided_in_this_method": false}, "notes_on_the_results": {"notes": ["Both edges belong to the minority spin.", "The remaining notes are on the crystal's structure and ground state.", "The magnetic order is undecided, since the lowest states are too close to rank with confidence.", "The ground state's Fermi level lies about 0.2 eV above a gap of about 0.3 eV, with 1 electron between them for every 12 atoms, and about 0.2 eV below a gap of about 1.0 eV, with 1 hole between them for every 12 atoms."]}, "run_times": {"this_property": ["HSE06 single point with band energies, 3 runs (12 atoms, 96 k-points, spin-polarised): from 70 s (bands at 5 k-points) to 79 s (bands at 8 k-points) on 16 vCPUs (Intel Xeon), summing to 3.8 min.", "PBEsol+U single point, 2 runs (12 atoms, 18 k-points, spin-polarised): 7 to 8 s each on 4 vCPUs (Intel Xeon).", "PBEsol+U search for the lowest filling of the orbitals (12 atoms, 18 k-points, spin-polarised, light settings): 8 s on 4 vCPUs (Intel Xeon).", "Together these used 62 vCPU-minutes."]}}